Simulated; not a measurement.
{"formula": "La3Sn2Ge2", "space_group": "Immm", "property": "orbital make-up of the electronic states", "method": {"name": "r²SCAN, with Löwdin's projections of the states", "program": "our DFT code", "known_error": "In our tests on 61 crystals, our DFT code and VASP agreed within 0.05 eV on a centre and 1 point on a share nine times in ten, but another choice of orbitals often changes a share by 10 to 60% of itself, and typically moves a centre by 0.1 eV, or by 0.3 for an early metal's d and 0.7 for a metal's p."}, "notes": ["Our DFT code projects the states on free atoms' orbitals, made orthogonal by Löwdin's method, and our own script averages over energy, so counts and shares are approximate.", "A shell's centre is the mean energy of the middle 80% of its filled states, over all its element's atoms, and its marks are the means around their 10% and 90% points. Its count includes its share of the bonds, so a formally empty shell has one too.", "Energies are from the Fermi level, and states are counted down to −12 eV, or −17 for La 5d, Sn 5s, Sn 5p, Ge 4s and Ge 4p. A shell may have gaps between its marks, so its centre is a mean and needn't be a level. Weight in a distant band can pull a mark far out, and the centre too.", "Densities of states are of both spins, and are converged to about 5%, except beside narrow peaks and in dips. Those at the Fermi level are averaged over about 0.1 eV, so beside a steep edge they take in its tail.", "The rest of the states lies in shells that aren't named, such as most elements' outer s, or in no orbital, as between the atoms. Most metals' empty p shells aren't projected on, so their neighbours' counts and shares take in part of that weight.", "The d shell of La is wide enough to take in part of the neighbours' states, so its weight in the filled states and at the Fermi level can be too high.", "The f shell of La is empty in the free atom, so its count is mixed in from other states, and its weight in the filled states and at the Fermi level depends much on the projection.", "These states are calculated without spin–orbit coupling, which would split Sn 5p."], "values": {"filled_shells": {"La 5d": {"electrons_per_atom": 2.2, "centre_eV": -1.8, "lower_mark_eV": -6.5, "upper_mark_eV": -0.2}, "La 4f": {"electrons_per_atom": 0.1, "centre_eV": -1.43, "lower_mark_eV": -4.9, "upper_mark_eV": -0.1}, "Sn 5s": {"electrons_per_atom": 1.3, "centre_eV": -7.33, "lower_mark_eV": -9.5, "upper_mark_eV": -4.3}, "Sn 5p": {"electrons_per_atom": 2.6, "centre_eV": -2.28, "lower_mark_eV": -5.3, "upper_mark_eV": -0.7}, "Ge 4s": {"electrons_per_atom": 1.3, "centre_eV": -8.8, "lower_mark_eV": -10.6, "upper_mark_eV": -4.5}, "Ge 4p": {"electrons_per_atom": 2.8, "centre_eV": -2.99, "lower_mark_eV": -7.3, "upper_mark_eV": -0.9}}, "states_at_the_fermi_level_per_eV_per_atom": 0.46, "mean_states_per_eV_per_atom_in_ranges_from_the_fermi_level": {"−1.5 to 0 eV": 0.54, "−0.3 to 0 eV": 0.81, "0 to 0.3 eV": 0.4, "0 to 1.5 eV": 0.7}, "shares_at_the_fermi_level_percent": {"La 5d": 54, "Sn 5p": 18, "Ge 4p": 13, "La 4f": 7, "Ge 4s": 2, "Sn 5s": 2, "the rest": 5}, "states_at_the_fermi_level_per_eV_per_atom_of_its_element": {"La 5d": 0.57, "La 4f": 0.073, "Sn 5s": 0.025, "Sn 5p": 0.29, "Ge 4s": 0.037, "Ge 4p": 0.21}}, "structure": {"cell": {"a": 4.414, "b": 4.676, "c": 19.414}, "sites": [["La", "2a", 0, 0, 0], ["La", "4j", 0.5, 0, 0.1769], ["Sn", "4j", 0.5, 0, 0.3482], ["Ge", "4i", 0, 0, 0.4369]], "relaxed_in": "r²SCAN", "starting_structure": "a calculated one from the Alexandria database"}, "ground_state": {"method": "r²SCAN", "program": "our DFT code", "energy_above_hull_meV_per_atom": 78, "magnetic_order": "none"}, "notes_on_the_results": {"notes": ["Within 1.5 eV of the Fermi level the density of states, per eV and atom and averaged over about 0.1 eV, is highest (1.10) at +1.25 eV. Within 1.5 eV of the Fermi level it is lowest (0.35) at +0.10 eV."]}, "run_times": {"this_property": ["Our DFT code, r²SCAN single point with density of states (7 atoms, 8×8×8 k-mesh, 15×15×15 k-mesh for the density of states): 24 s on 16 vCPUs (AMD EPYC)."]}}